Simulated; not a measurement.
{"series": "A molecule breaks one of a surface atom's bonds (the etchant: H₂O; the proton's relay: none; the surface: Si₀.₅Ge₀.₅(100)-(2×1), with one H on each dimer atom; the site: 2; the atom's end groups: H; the atom's bonds to the solid: 3; the kind of bond: one to the solid)", "what_changes": "the bond", "about": "These values are gathered from the members' own records, and the series may have further members that aren't given here. A pair of members is compared in the methods that have both. The methods disagree on it if two put it in opposite orders, each by more than any stated margin, and it's otherwise too close to tell if one is within that margin. Signs are counted likewise. A percentage is null where the mean size is within the margin. Agreement between methods doesn't show that they're right.", "quantities": [{"quantity": "the barrier from the lowest earlier minimum on the surface to the saddle, in eV", "methods_and_checks": ["Plane-wave PAW DFT on slabs in VASP 6.6.1, with no zero-point terms. A learned potential proposed the structures, r²SCAN+rVV10 converged them, and any other method is a single point on those. Where 17 saddles from the same search were set against experiments, mostly for small molecules on silicon and metals, r²SCAN+rVV10's energy from the gas was off by 0.38 eV on average (70% of their mean size), and too low in 16. Against seven measured activation energies of eliminations from silanes, halodisilanes and germanes in the gas, r²SCAN+rVV10 with zero-point terms was off by 0.18 eV on average (8%), and missed our mark on the changes between like reactions (0.28 eV off, or about 100% of their mean size). On those molecules ωB97M-V (7%) and CCSD(T) (5%) met our marks. The highest step of one atom's removal didn't predict the measured activation energies of eight whole etches of Si and SiO₂, and missed our mark. Three of those, all by halogens or their atoms, had a stage for which no path to a stable product was found, and the other five were off by 0.8 eV on average (about 80%). These checks, and any counts of repeated searches, are from calculations in our DFT code, another code. The quickest 26 of 28 steps that were searched afresh in both codes had the same sort of outcome, though in one a search found only a part of the path. Their r²SCAN+rVV10 barriers and other energies differed by a mean 0.018 eV (under 2%), and by at most 0.05 eV but for two reaction energies (0.13 and 0.28 eV), whose searches probably found different products. The other 2 weren't compared. RPBE has no dispersion term, so can put a state that dispersion binds, as it does a large adsorbed molecule, far too high. The methods' agreement is therefore also counted without it. A value “on a cluster” is a hybrid's on the slab, corrected to the named method on a cluster that is cut from it, and so isn't independent of that hybrid's."], "members": [{"member": "to *Ge (a back bond)", "note": "Its own record lists a doubt.", "r²SCAN+rVV10": 1.41, "HSE06-D3(BJ)": 1.48, "rev-vdW-DF2": 1.32, "RPBE": 1.46, "ωB97M-V on a cluster": 1.54}, {"member": "to *Si (a back bond)", "note": "Its own record lists a doubt.", "r²SCAN+rVV10": 1.55, "HSE06-D3(BJ)": 1.57, "rev-vdW-DF2": 1.46, "RPBE": 1.54, "ωB97M-V on a cluster": 1.66}], "agreement": {"margin": 0.03, "all methods but RPBE and ωB97M-V on a cluster": {"on_each_member's_sign": {"agree": 2, "disagree": 0}, "on_each_pair's_order": {"agree": 1, "disagree": 0}}, "all methods": {"on_each_member's_sign": {"agree": 2, "disagree": 0}, "on_each_pair's_order": {"agree": 1, "disagree": 0}}, "HSE06-D3(BJ) against r²SCAN+rVV10": {"on_each_member's_sign": {"agree": 2, "disagree": 0}, "on_each_pair's_order": {"agree": 1, "disagree": 0}, "mean_difference": 0.045, "mean_absolute_difference_as_percent_of_the_mean_size": 3.0, "mean_absolute_difference_in_changes_between_members_as_percent_of_their_mean_size": 35.7}, "rev-vdW-DF2 against r²SCAN+rVV10": {"on_each_member's_sign": {"agree": 2, "disagree": 0}, "on_each_pair's_order": {"agree": 1, "disagree": 0}, "mean_difference": -0.09, "mean_absolute_difference_as_percent_of_the_mean_size": 6.1, "mean_absolute_difference_in_changes_between_members_as_percent_of_their_mean_size": 0.0}, "RPBE against r²SCAN+rVV10": {"on_each_member's_sign": {"agree": 2, "disagree": 0}, "on_each_pair's_order": {"agree": 1, "disagree": 0}, "mean_difference": 0.02, "mean_absolute_difference_as_percent_of_the_mean_size": 2.0, "mean_absolute_difference_in_changes_between_members_as_percent_of_their_mean_size": 42.9}, "ωB97M-V on a cluster against r²SCAN+rVV10": {"on_each_member's_sign": {"agree": 2, "disagree": 0}, "on_each_pair's_order": {"agree": 1, "disagree": 0}, "mean_difference": 0.12, "mean_absolute_difference_as_percent_of_the_mean_size": 8.1, "mean_absolute_difference_in_changes_between_members_as_percent_of_their_mean_size": 14.3}}}, {"quantity": "the largest rise on the whole way from the reactants to the products, any desorption included, in eV", "methods_and_checks": ["Plane-wave PAW DFT on slabs in VASP 6.6.1, with no zero-point terms. A learned potential proposed the structures, r²SCAN+rVV10 converged them, and any other method is a single point on those. Where 17 saddles from the same search were set against experiments, mostly for small molecules on silicon and metals, r²SCAN+rVV10's energy from the gas was off by 0.38 eV on average (70% of their mean size), and too low in 16. Against seven measured activation energies of eliminations from silanes, halodisilanes and germanes in the gas, r²SCAN+rVV10 with zero-point terms was off by 0.18 eV on average (8%), and missed our mark on the changes between like reactions (0.28 eV off, or about 100% of their mean size). On those molecules ωB97M-V (7%) and CCSD(T) (5%) met our marks. The highest step of one atom's removal didn't predict the measured activation energies of eight whole etches of Si and SiO₂, and missed our mark. Three of those, all by halogens or their atoms, had a stage for which no path to a stable product was found, and the other five were off by 0.8 eV on average (about 80%). These checks, and any counts of repeated searches, are from calculations in our DFT code, another code. The quickest 26 of 28 steps that were searched afresh in both codes had the same sort of outcome, though in one a search found only a part of the path. Their r²SCAN+rVV10 barriers and other energies differed by a mean 0.018 eV (under 2%), and by at most 0.05 eV but for two reaction energies (0.13 and 0.28 eV), whose searches probably found different products. The other 2 weren't compared. RPBE has no dispersion term, so can put a state that dispersion binds, as it does a large adsorbed molecule, far too high. The methods' agreement is therefore also counted without it. A value “on a cluster” is a hybrid's on the slab, corrected to the named method on a cluster that is cut from it, and so isn't independent of that hybrid's."], "members": [{"member": "to *Ge (a back bond)", "note": "Its own record lists a doubt.", "r²SCAN+rVV10": 1.41, "HSE06-D3(BJ)": 1.48, "rev-vdW-DF2": 1.32, "RPBE": 1.54, "ωB97M-V on a cluster": 1.54}, {"member": "to *Si (a back bond)", "note": "Its own record lists a doubt.", "r²SCAN+rVV10": 1.55, "HSE06-D3(BJ)": 1.57, "rev-vdW-DF2": 1.46, "RPBE": 1.66, "ωB97M-V on a cluster": 1.66}], "agreement": {"margin": 0.03, "all methods but RPBE and ωB97M-V on a cluster": {"on_each_member's_sign": {"agree": 2, "disagree": 0}, "on_each_pair's_order": {"agree": 1, "disagree": 0}}, "all methods": {"on_each_member's_sign": {"agree": 2, "disagree": 0}, "on_each_pair's_order": {"agree": 1, "disagree": 0}}, "HSE06-D3(BJ) against r²SCAN+rVV10": {"on_each_member's_sign": {"agree": 2, "disagree": 0}, "on_each_pair's_order": {"agree": 1, "disagree": 0}, "mean_difference": 0.045, "mean_absolute_difference_as_percent_of_the_mean_size": 3.0, "mean_absolute_difference_in_changes_between_members_as_percent_of_their_mean_size": 35.7}, "rev-vdW-DF2 against r²SCAN+rVV10": {"on_each_member's_sign": {"agree": 2, "disagree": 0}, "on_each_pair's_order": {"agree": 1, "disagree": 0}, "mean_difference": -0.09, "mean_absolute_difference_as_percent_of_the_mean_size": 6.1, "mean_absolute_difference_in_changes_between_members_as_percent_of_their_mean_size": 0.0}, "RPBE against r²SCAN+rVV10": {"on_each_member's_sign": {"agree": 2, "disagree": 0}, "on_each_pair's_order": {"agree": 1, "disagree": 0}, "mean_difference": 0.12, "mean_absolute_difference_as_percent_of_the_mean_size": 8.1, "mean_absolute_difference_in_changes_between_members_as_percent_of_their_mean_size": 14.3}, "ωB97M-V on a cluster against r²SCAN+rVV10": {"on_each_member's_sign": {"agree": 2, "disagree": 0}, "on_each_pair's_order": {"agree": 1, "disagree": 0}, "mean_difference": 0.12, "mean_absolute_difference_as_percent_of_the_mean_size": 8.1, "mean_absolute_difference_in_changes_between_members_as_percent_of_their_mean_size": 14.3}}}, {"quantity": "the saddle's energy from the gas, in eV", "methods_and_checks": ["Plane-wave PAW DFT on slabs in VASP 6.6.1, with no zero-point terms. A learned potential proposed the structures, r²SCAN+rVV10 converged them, and any other method is a single point on those. Where 17 saddles from the same search were set against experiments, mostly for small molecules on silicon and metals, r²SCAN+rVV10's energy from the gas was off by 0.38 eV on average (70% of their mean size), and too low in 16. Against seven measured activation energies of eliminations from silanes, halodisilanes and germanes in the gas, r²SCAN+rVV10 with zero-point terms was off by 0.18 eV on average (8%), and missed our mark on the changes between like reactions (0.28 eV off, or about 100% of their mean size). On those molecules ωB97M-V (7%) and CCSD(T) (5%) met our marks. The highest step of one atom's removal didn't predict the measured activation energies of eight whole etches of Si and SiO₂, and missed our mark. Three of those, all by halogens or their atoms, had a stage for which no path to a stable product was found, and the other five were off by 0.8 eV on average (about 80%). These checks, and any counts of repeated searches, are from calculations in our DFT code, another code. The quickest 26 of 28 steps that were searched afresh in both codes had the same sort of outcome, though in one a search found only a part of the path. Their r²SCAN+rVV10 barriers and other energies differed by a mean 0.018 eV (under 2%), and by at most 0.05 eV but for two reaction energies (0.13 and 0.28 eV), whose searches probably found different products. The other 2 weren't compared. RPBE has no dispersion term, so can put a state that dispersion binds, as it does a large adsorbed molecule, far too high. The methods' agreement is therefore also counted without it. A value “on a cluster” is a hybrid's on the slab, corrected to the named method on a cluster that is cut from it, and so isn't independent of that hybrid's."], "members": [{"member": "to *Ge (a back bond)", "note": "Its own record lists a doubt.", "r²SCAN+rVV10": 1.15, "HSE06-D3(BJ)": 1.25, "rev-vdW-DF2": 1.1, "RPBE": 1.54, "ωB97M-V on a cluster": 1.29}, {"member": "to *Si (a back bond)", "note": "Its own record lists a doubt.", "r²SCAN+rVV10": 1.29, "HSE06-D3(BJ)": 1.33, "rev-vdW-DF2": 1.24, "RPBE": 1.66, "ωB97M-V on a cluster": 1.4}], "agreement": {"margin": 0.03, "all methods but RPBE and ωB97M-V on a cluster": {"on_each_member's_sign": {"agree": 2, "disagree": 0}, "on_each_pair's_order": {"agree": 1, "disagree": 0}}, "all methods": {"on_each_member's_sign": {"agree": 2, "disagree": 0}, "on_each_pair's_order": {"agree": 1, "disagree": 0}}, "HSE06-D3(BJ) against r²SCAN+rVV10": {"on_each_member's_sign": {"agree": 2, "disagree": 0}, "on_each_pair's_order": {"agree": 1, "disagree": 0}, "mean_difference": 0.07, "mean_absolute_difference_as_percent_of_the_mean_size": 5.7, "mean_absolute_difference_in_changes_between_members_as_percent_of_their_mean_size": 42.9}, "rev-vdW-DF2 against r²SCAN+rVV10": {"on_each_member's_sign": {"agree": 2, "disagree": 0}, "on_each_pair's_order": {"agree": 1, "disagree": 0}, "mean_difference": -0.05, "mean_absolute_difference_as_percent_of_the_mean_size": 4.1, "mean_absolute_difference_in_changes_between_members_as_percent_of_their_mean_size": 0.0}, "RPBE against r²SCAN+rVV10": {"on_each_member's_sign": {"agree": 2, "disagree": 0}, "on_each_pair's_order": {"agree": 1, "disagree": 0}, "mean_difference": 0.38, "mean_absolute_difference_as_percent_of_the_mean_size": 31.1, "mean_absolute_difference_in_changes_between_members_as_percent_of_their_mean_size": 14.3}, "ωB97M-V on a cluster against r²SCAN+rVV10": {"on_each_member's_sign": {"agree": 2, "disagree": 0}, "on_each_pair's_order": {"agree": 1, "disagree": 0}, "mean_difference": 0.125, "mean_absolute_difference_as_percent_of_the_mean_size": 10.2, "mean_absolute_difference_in_changes_between_members_as_percent_of_their_mean_size": 21.4}}}, {"quantity": "the adsorption energy, in eV", "methods_and_checks": ["Plane-wave PAW DFT on slabs in VASP 6.6.1, with no zero-point terms. A learned potential proposed the structures, r²SCAN+rVV10 converged them, and any other method is a single point on those. Where 17 saddles from the same search were set against experiments, mostly for small molecules on silicon and metals, r²SCAN+rVV10's energy from the gas was off by 0.38 eV on average (70% of their mean size), and too low in 16. Against seven measured activation energies of eliminations from silanes, halodisilanes and germanes in the gas, r²SCAN+rVV10 with zero-point terms was off by 0.18 eV on average (8%), and missed our mark on the changes between like reactions (0.28 eV off, or about 100% of their mean size). On those molecules ωB97M-V (7%) and CCSD(T) (5%) met our marks. The highest step of one atom's removal didn't predict the measured activation energies of eight whole etches of Si and SiO₂, and missed our mark. Three of those, all by halogens or their atoms, had a stage for which no path to a stable product was found, and the other five were off by 0.8 eV on average (about 80%). These checks, and any counts of repeated searches, are from calculations in our DFT code, another code. The quickest 26 of 28 steps that were searched afresh in both codes had the same sort of outcome, though in one a search found only a part of the path. Their r²SCAN+rVV10 barriers and other energies differed by a mean 0.018 eV (under 2%), and by at most 0.05 eV but for two reaction energies (0.13 and 0.28 eV), whose searches probably found different products. The other 2 weren't compared. RPBE has no dispersion term, so can put a state that dispersion binds, as it does a large adsorbed molecule, far too high. The methods' agreement is therefore also counted without it. A value “on a cluster” is a hybrid's on the slab, corrected to the named method on a cluster that is cut from it, and so isn't independent of that hybrid's."], "members": [{"member": "to *Ge (a back bond)", "note": "Its own record lists a doubt.", "r²SCAN+rVV10": -0.26, "HSE06-D3(BJ)": -0.24, "rev-vdW-DF2": -0.23, "RPBE": 0.08, "ωB97M-V on a cluster": -0.25}, {"member": "to *Si (a back bond)", "note": "Its own record lists a doubt.", "r²SCAN+rVV10": -0.26, "HSE06-D3(BJ)": -0.24, "rev-vdW-DF2": -0.22, "RPBE": 0.13, "ωB97M-V on a cluster": -0.26}], "agreement": {"margin": 0.03, "all methods but RPBE and ωB97M-V on a cluster": {"on_each_member's_sign": {"agree": 2, "disagree": 0}, "on_each_pair's_order": {"agree": 0, "disagree": 0, "too_close_to_tell": 1}}, "all methods": {"on_each_member's_sign": {"agree": 0, "disagree": 2}, "on_each_pair's_order": {"agree": 0, "disagree": 0, "too_close_to_tell": 1}}, "HSE06-D3(BJ) against r²SCAN+rVV10": {"on_each_member's_sign": {"agree": 2, "disagree": 0}, "on_each_pair's_order": {"agree": 0, "disagree": 0, "too_close_to_tell": 1}, "mean_difference": 0.02, "mean_absolute_difference_as_percent_of_the_mean_size": 7.7, "mean_absolute_difference_in_changes_between_members_as_percent_of_their_mean_size": null}, "rev-vdW-DF2 against r²SCAN+rVV10": {"on_each_member's_sign": {"agree": 2, "disagree": 0}, "on_each_pair's_order": {"agree": 0, "disagree": 0, "too_close_to_tell": 1}, "mean_difference": 0.035, "mean_absolute_difference_as_percent_of_the_mean_size": 13.5, "mean_absolute_difference_in_changes_between_members_as_percent_of_their_mean_size": null}, "RPBE against r²SCAN+rVV10": {"on_each_member's_sign": {"agree": 0, "disagree": 2}, "on_each_pair's_order": {"agree": 0, "disagree": 0, "too_close_to_tell": 1}, "mean_difference": 0.365, "mean_absolute_difference_as_percent_of_the_mean_size": 140.4, "mean_absolute_difference_in_changes_between_members_as_percent_of_their_mean_size": null}, "ωB97M-V on a cluster against r²SCAN+rVV10": {"on_each_member's_sign": {"agree": 2, "disagree": 0}, "on_each_pair's_order": {"agree": 0, "disagree": 0, "too_close_to_tell": 1}, "mean_difference": 0.005, "mean_absolute_difference_as_percent_of_the_mean_size": 1.9, "mean_absolute_difference_in_changes_between_members_as_percent_of_their_mean_size": null}}}, {"quantity": "the reaction energy, in eV", "methods_and_checks": ["Plane-wave PAW DFT on slabs in VASP 6.6.1, with no zero-point terms. A learned potential proposed the structures, r²SCAN+rVV10 converged them, and any other method is a single point on those. Where 17 saddles from the same search were set against experiments, mostly for small molecules on silicon and metals, r²SCAN+rVV10's energy from the gas was off by 0.38 eV on average (70% of their mean size), and too low in 16. Against seven measured activation energies of eliminations from silanes, halodisilanes and germanes in the gas, r²SCAN+rVV10 with zero-point terms was off by 0.18 eV on average (8%), and missed our mark on the changes between like reactions (0.28 eV off, or about 100% of their mean size). On those molecules ωB97M-V (7%) and CCSD(T) (5%) met our marks. The highest step of one atom's removal didn't predict the measured activation energies of eight whole etches of Si and SiO₂, and missed our mark. Three of those, all by halogens or their atoms, had a stage for which no path to a stable product was found, and the other five were off by 0.8 eV on average (about 80%). These checks, and any counts of repeated searches, are from calculations in our DFT code, another code. The quickest 26 of 28 steps that were searched afresh in both codes had the same sort of outcome, though in one a search found only a part of the path. Their r²SCAN+rVV10 barriers and other energies differed by a mean 0.018 eV (under 2%), and by at most 0.05 eV but for two reaction energies (0.13 and 0.28 eV), whose searches probably found different products. The other 2 weren't compared. RPBE has no dispersion term, so can put a state that dispersion binds, as it does a large adsorbed molecule, far too high. The methods' agreement is therefore also counted without it. A value “on a cluster” is a hybrid's on the slab, corrected to the named method on a cluster that is cut from it, and so isn't independent of that hybrid's."], "members": [{"member": "to *Ge (a back bond)", "note": "Its own record lists a doubt. It's to the lowest product found. The path's own is +0.06 eV in r²SCAN+rVV10.", "r²SCAN+rVV10": 0.0, "HSE06-D3(BJ)": 0.14, "rev-vdW-DF2": 0.1, "RPBE": 0.49}, {"member": "to *Si (a back bond)", "note": "Its own record lists a doubt. It's to the lowest product found. The path's own is -0.19 eV in r²SCAN+rVV10.", "r²SCAN+rVV10": -0.26, "HSE06-D3(BJ)": -0.11, "rev-vdW-DF2": -0.18, "RPBE": 0.2}], "agreement": {"margin": 0.03, "all methods but RPBE": {"on_each_member's_sign": {"agree": 1, "disagree": 0, "too_close_to_tell": 1}, "on_each_pair's_order": {"agree": 1, "disagree": 0}}, "all methods": {"on_each_member's_sign": {"agree": 0, "disagree": 1, "too_close_to_tell": 1}, "on_each_pair's_order": {"agree": 1, "disagree": 0}}, "HSE06-D3(BJ) against r²SCAN+rVV10": {"on_each_member's_sign": {"agree": 1, "disagree": 0, "too_close_to_tell": 1}, "on_each_pair's_order": {"agree": 1, "disagree": 0}, "mean_difference": 0.145, "mean_absolute_difference_as_percent_of_the_mean_size": 111.5, "mean_absolute_difference_in_changes_between_members_as_percent_of_their_mean_size": 3.8}, "rev-vdW-DF2 against r²SCAN+rVV10": {"on_each_member's_sign": {"agree": 1, "disagree": 0, "too_close_to_tell": 1}, "on_each_pair's_order": {"agree": 1, "disagree": 0}, "mean_difference": 0.09, "mean_absolute_difference_as_percent_of_the_mean_size": 69.2, "mean_absolute_difference_in_changes_between_members_as_percent_of_their_mean_size": 7.7}, "RPBE against r²SCAN+rVV10": {"on_each_member's_sign": {"agree": 0, "disagree": 1, "too_close_to_tell": 1}, "on_each_pair's_order": {"agree": 1, "disagree": 0}, "mean_difference": 0.475, "mean_absolute_difference_as_percent_of_the_mean_size": 365.4, "mean_absolute_difference_in_changes_between_members_as_percent_of_their_mean_size": 11.5}}}]}